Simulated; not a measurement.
{"material": "amorphous Zr₉₀Ge₅Hf₅ oxide", "nominal_atomic_percent": {"Ge": 1.67, "Hf": 1.67, "O": 66.67, "Zr": 30.0}, "how_its_cells_were_made": "The learned potential PET-MAD-S 1.6 cooled 6 melts of about 100 atoms (starting temperature 3700 to 4100 K) at 81 to 250 K/ps, with its pressure corrected to DFT's, to 45% of their starting temperature, and then to 300 K in a few ps. VASP, in r²SCAN+rVV10 without spin, then relaxed each glass's atoms and volume at 0 K. Springs kept the hot anions from pairing. So fast a quench leaves more disorder than a real glass has, and the composition may really crystallise or unmix.", "cell": "Number 6 of 6. One cell's values scatter about the glass's.", "atoms_in_the_cell": {"Ge": 2, "Hf": 1, "O": 66, "Zr": 30}, "structure": {"method": "A learned potential's quench, last relaxed in r²SCAN+rVV10 by our DFT code.", "cubic_cell_side_angstrom": 10.74, "positions_angstrom": {"Ge": [[6.99, 7.96, 3.61], [9.12, 9.86, 3.51]], "Hf": [[7.42, 1.75, 10.34]], "O": [[3.21, 9.01, 9.05], [5.32, 3.22, 7.8], [3.66, 5.64, 5.14], [3.43, 9.9, 5.87], [1.54, 7.66, 5.53], [6.03, 8.75, 6.32], [2.08, 2.99, 5.56], [6.75, 2.52, 4.2], [4.71, 5.01, 10.23], [6.93, 6.27, 10.62], [9.17, 2.94, 0.47], [4.22, 1.65, 5.47], [8.75, 8.74, 1.03], [9.38, 0.88, 9.75], [5.05, 8.34, 4.05], [6.33, 7.59, 2.01], [1.44, 4.79, 3.77], [5.9, 4.67, 5.73], [3.69, 1.2, 9.05], [6.87, 6.53, 4.56], [6.55, 0.54, 6.27], [2.3, 3.43, 10.63], [8.39, 8.96, 9.25], [3.84, 3.08, 2.47], [7.51, 1.47, 1.63], [3.05, 4.15, 7.89], [5.82, 8.66, 9.04], [0.48, 7.2, 3.33], [4.44, 7.6, 0.39], [2.76, 8.44, 2.54], [0.91, 0.47, 0.21], [1.32, 10.57, 6.77], [10.28, 9.45, 4.73], [1.85, 0.54, 3.53], [10.64, 4.41, 9.73], [3.67, 7.37, 7.18], [9.39, 5.58, 4.84], [10.37, 1.95, 5.98], [0.15, 9.45, 8.71], [8.88, 0.83, 3.97], [6.37, 4.38, 2.45], [6.53, 0.41, 9.09], [10.07, 10.59, 2.08], [0.75, 7.09, 7.88], [8.16, 3.59, 6.25], [0.77, 8.58, 0.82], [3.46, 5.87, 2.1], [8.5, 5.7, 8.37], [5.47, 2.26, 0.25], [5.97, 9.88, 0.67], [8.83, 7.88, 3.38], [1.06, 5.79, 1.21], [8.88, 5.42, 1.69], [9.75, 6.85, 10.36], [8.82, 8.11, 6.66], [2.52, 6.41, 9.6], [7.47, 3.53, 9.42], [9.27, 3.31, 3.81], [0.61, 2.66, 1.89], [0.36, 4.85, 6.81], [5.85, 6.2, 7.76], [4.99, 0.26, 3.13], [0.81, 2.25, 8.52], [7.28, 9.69, 3.83], [8.75, 0.28, 7.12], [3.42, 10.33, 0.89]], "Zr": [[7.22, 9.74, 7.62], [7.06, 8.28, 0.01], [7.58, 4.53, 4.27], [5.4, 5.67, 1.23], [2.08, 8.72, 7.34], [10.58, 0.72, 7.75], [9.59, 7.43, 8.39], [2.27, 0.96, 5.38], [9.41, 2.0, 2.34], [4.55, 10.37, 9.82], [5.65, 2.2, 2.48], [9.99, 7.02, 1.71], [8.77, 4.95, 10.42], [2.35, 6.69, 3.93], [4.7, 9.2, 2.13], [0.13, 3.86, 5.19], [1.63, 10.27, 1.87], [4.04, 3.6, 6.13], [1.34, 5.05, 8.48], [10.06, 9.83, 10.53], [2.15, 4.02, 1.98], [0.4, 2.46, 10.43], [8.19, 1.65, 5.63], [6.97, 4.47, 7.65], [5.2, 10.36, 5.14], [2.33, 7.2, 0.69], [4.45, 7.03, 9.03], [4.1, 3.08, 9.52], [10.2, 7.47, 5.16], [5.21, 6.78, 5.9]]}}, "density": {"method": "The volume that VASP's r²SCAN+rVV10 gave after the learned potential's quench.", "known_error": "It was 4% from the measured density (root mean square) in 45 oxide glasses and dense films.", "g_per_cm3": 5.52}, "thermal_conductivity": {"method": "Calculated by the harmonic theory of Allen and Feldman, in r²SCAN+rVV10 without spin, by our plane-wave PAW DFT code. That relaxed the cell's atoms again at its volume, to 0.003 eV/Å, and found its force constants by perturbation theory, at 500 eV and Γ. They were interpolated to 4×4×4 wavevectors, with the long-ranged forces of the Born charges. A mode's diffusivity sums its couplings to the others by the heat flux, and we gave that sum's delta function a Gaussian's standard deviation of 1.1 meV, which is four spacings of the lower half of the modes. The modes have Bose–Einstein statistics, and the structure is frozen at every temperature. Anharmonicity, the long free paths of sound waves, any electrons' heat and a film's interfaces are left out.", "known_error": "It usually reads low, and it failed its check on films. For about 55 bulk oxide glasses at room temperature, it gave a median 0.8 of the measured value, and 0.65 to 1.1 for eight in ten. About a quarter of those were measured as diffusivities, which we multiplied by our own heat capacities. For 19 oxide and nitride films the median was 0.8 too, but that range was 0.5 to 1.6, and it predicted the changes between one laboratory's films no better than assuming none. In–Zn and In–Ga–Zn oxides read 0.45 to 0.75, and no oxide of Hf or Zr could be checked. Other temperatures are nearly unchecked, and the cold values can be much lower still, as Si₃N₄'s was at 100 K.", "at_300_k_w_per_m_k": 1.07, "along_x_y_and_z_at_300_k_w_per_m_k": [1.09, 1.05, 1.08], "by_temperature_w_per_m_k": {"100 K": 0.512, "150 K": 0.735, "200 K": 0.891, "250 K": 0.999, "300 K": 1.07, "400 K": 1.17, "500 K": 1.21, "600 K": 1.24}}, "dielectric_response": {"method": "Perturbation theory in r²SCAN+rVV10 by our DFT code, on a shifted 2×2×2 mesh, with the ions' part from the harmonic modes at Γ. One soft mode can dominate that part in a cell.", "known_error": "These weren't themselves checked against measurements. In 356 oxide cells both constants were a median 2% above those of a method in VASP, whose static constant erred by about 25% against measured oxides. That one was 1.6 to 1.8 times too high for five of nine films with much La or Zr, and only 0.4 to 0.6 of the four highest measured constants, those of Nb₂O₅, SrTa₂O₆, LaLuO₃ and a bismuth borate.", "electronic_dielectric_constant": 4.62, "static_dielectric_constant": 21.6, "mean_born_charges_e": {"Ge": 3.84, "Hf": 4.95, "O": -2.54, "Zr": 5.17}}, "notes_on_the_results": {"remarks": ["1 of the 6 melts showed Bragg peaks at first, and ended amorphous only when cooled again, faster."]}, "run_times": ["r²SCAN+rVV10 relaxation, perturbation theory with a field and Allen–Feldman sums in our DFT code (99 atoms): 380 s on 16 vCPUs (AMD EPYC)."]}